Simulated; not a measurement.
{"formula": "K3Mo2Br9", "space_group": "P6_3/m", "property": "altermagnetism and spin splitting", "method": {"name": "r²SCAN+U+rVV10 (U = 2.7 eV on Mo)", "program": "dft", "known_error": "Its classing of a given order agreed with a second analysis for all 137 antiferromagnets in our tests, so it is as sure as the calculated order and structure."}, "notes": ["The remaining notes are on the crystal's structure and ground state.", "r²SCAN+U+rVV10 can choose the wrong magnetic order, or give one to a crystal that really has none."], "caution": "The crystal's structure or ground state is in some doubt; see the notes after the results.", "structure": {"cell": {"a": 7.373, "c": 18.609}, "sites": [["K", "2a", 0, 0, 0.25], ["K", "4f", "1/3", "2/3", 0.0567], ["Mo", "4f", "1/3", "2/3", 0.6623], ["Br", "6h", -0.0044, 0.4497, 0.25], ["Br", "12i", 0.1146, 0.3366, 0.5868]], "relaxed_in": "r²SCAN+U+rVV10 (U = 2.7 eV on Mo)", "starting_structure": "a measured one from the Crystallography Open Database"}, "values": {"is_altermagnet": false, "largest_spin_moment_within_a_sphere_μB": 2.23, "best_other_order_less_best_altermagnet_meV_per_magnetic_atom": -2.1}, "ground_state": {"method": "r²SCAN+U+rVV10", "program": "dft", "energy_above_hull_meV_per_atom": 0, "magnetic_order": "antiferromagnetic"}, "notes_on_the_results": {"notes": ["In the calculated order, spins are opposed in all of the Mo–Mo pairs at 3.27 Å. The real crystal's pattern can be another.", "It isn't an altermagnet, since a translation takes one spin's atoms to the other's, which makes the two spins' bands the same at every k-point. Of the orders that were searched, the best altermagnet lies 2.1 meV per Mo higher. That compares the best order of each sort on the structure and k-points of the search's rougher runs, and so leaves out what each gains by relaxing.", "The remaining notes are on the crystal's structure and ground state.", "A U works against bonds between atoms of Mo or W, and favours moments in their place. In this crystal, atoms of Mo or W have moments, and their polyhedra share edges or faces. Not all such neighbours really bond. But if these do, their moments, their couplings and the gap may be false, and a form with shorter bonds may be more stable.", "The gap in r²SCAN+U+rVV10 may be too narrow, but a U on Mo or W can also open a gap in a crystal that is really a metal."]}}